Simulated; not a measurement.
{"formula": "NaClF6", "space_group": "C2/m", "property": "band gap", "method": {"name": "HSE06, without phonons or spin–orbit coupling, but for the values that name the coupling", "program": "dft"}, "notes": ["HSE06's band edges were sought on its k-mesh, at points where the ground state's bands lie at or near their edges, and where its own levels pointed to a narrower gap. So a place that symmetry doesn't fix is usually taken from those bands, and is only rough.", "Coordinates of k are in the reciprocal axes of the conventional cell."], "values": {"band_gap_eV": 4.11, "gap_type": "indirect", "valence_top_at": "near k = (0.65, 0, 0.2)", "conduction_bottom_at": "zone-boundary point k = (0, 0, 0.5)", "least_direct_gap_eV": 4.14, "least_direct_gap_at": "near k = (0.56, 0, 0.24)", "band_gap_with_spin_orbit_eV": 4.1}, "structure": {"cell": {"a": 5.562, "b": 7.825, "c": 4.739, "beta": 102.2}, "sites": [["Na", "2a", 0, 0, 0], ["Cl", "2d", 0, 0.5, 0.5], ["F", "4i", 0.2348, 0, 0.6538], ["F", "8j", 0.1449, 0.3404, 0.753]], "relaxed_in": "r²SCAN+rVV10", "starting_structure": "a calculated one from the Alexandria database"}, "ground_state": {"method": "r²SCAN+rVV10", "program": "dft", "energy_above_hull_meV_per_atom": 52, "band_gap_eV": 3.21, "magnetic_order": "none"}, "notes_on_the_results": {"notes": ["The gap with spin–orbit coupling is HSE06's, less the 0.01 eV that the coupling takes from the gap in r²SCAN on this structure."], "on_the_method": {"known_error": "In our tests on ten ionic halides to which it gave 4 to 6 eV, HSE06 was 1.1 to 2.6 eV narrower than the measured band gap."}}, "run_times": {"this_property": ["HSE06 single point with band energies (8 atoms, 48 k-points, bands at 7 k-points): 9 s on 16 vCPUs (Intel Xeon).", "r²SCAN single point, 2 runs (8 atoms): 5 s (96 k-points) and 20 s (392 k-points) on 4 vCPUs (Intel Xeon).", "r²SCAN single point with band energies, 3 runs (8 atoms, 96 k-points): from 9 s (bands at 41 k-points) to 12 s (bands at 178 k-points) on 4 vCPUs (Intel Xeon), summing to 30 s.", "r²SCAN+SOC single point with band energies (8 atoms, 96 k-points, with a search for the band edges over many further k-points): 14 s on 16 vCPUs (Intel Xeon).", "Together these used 9.8 vCPU-minutes.", "Of these, the runs added for a study of the band edges with spin–orbit coupling (methods run: r²SCAN, r²SCAN+SOC) used 7.4 vCPU-minutes.", "A calculation may also rest on runs that weren't added for it."]}}